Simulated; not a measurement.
{"formula": "HoMn12", "space_group": "I-4m2", "property": "phonon-limited electrical resistivity", "method": {"name": "An attempt at harmonic phonons and their coupling to the electrons by linear response in r²SCAN, without spin–orbit coupling, and then at the Boltzmann equation, whose result our own script scales to the converged plasma energy", "program": "our DFT code", "known_error": "In our tests it gave 0.35 to 1.6 times the measured resistivities of 37 compounds, and typically 0.85 times, but no crystal in those tests has 4f moments."}, "notes": ["Spin fluctuations are left out, and if they are strong here they would add to the resistivity. The 4f moments of Ho, which would scatter the carriers too, are left out.", "The remaining notes are on the crystal's structure and ground state.", "Ho is calculated as trivalent, with its 4f electrons held in the core, so their moment and levels are left out. Its PAW file is pslibrary's, regenerated with an added f projector that was set by agreement with VASP.", "r²SCAN can give a metal moments that are too large, or that the real one lacks, and can choose the wrong order.", "r²SCAN's large moments on Mn made several metals' volumes over 5% too large in our tests."], "caution": "The crystal's structure or ground state is in some doubt; see the notes after the results.", "values": {"resistivity_300K_microohm_cm": null}, "structure": {"cell": {"a": 9.043, "c": 5.031}, "sites": [["Ho", "2a", 0, 0, 0], ["Mn", "8h", 0.2463, 0.7463, 0.25], ["Mn", "8i", 0.2235, 0, 0.5275], ["Mn", "8i", 0.3516, 0, 0.036]], "relaxed_in": "r²SCAN", "starting_structure": "a measured one from the Crystallography Open Database"}, "ground_state": {"method": "r²SCAN", "program": "our DFT code", "energy_above_hull_meV_per_atom": 14, "magnetic_order_without_4f_moments": "antiferromagnetic", "kind_of_order_is_decided_in_this_method": false}, "notes_on_the_results": {"notes": ["No value is given. The ground state has moments, which a run in PBEsol didn't keep, and this calculation is of the crystal without them.", "The run for the linear response has 3.8 times as many states at the Fermi level as the ground state's, so its coupling could be that of another state. Relaxed again, its volume is 26.3% smaller, its atoms move by up to 0.22 Å and its space group becomes I4/mmm. The run's numbers follow all the same. They may be far off.", "Our DFT code relaxed the crystal again in r²SCAN, where its volume is 26.3% smaller, its atoms move by up to 0.22 Å and its space group becomes I4/mmm. Linear response gave its harmonic phonons and their coupling to the electrons, on a mesh that stands for a supercell 14 Å wide. The electrons' smearing of 0.4 eV, with which the phonons were calculated, can hide a weak charge-density wave. For the sums over the Fermi surface, the phonons and their coupling were interpolated onto a much denser mesh.", "By the Boltzmann equation, phonons give a perfect crystal 99.0 μΩ cm at 300 K, as the inverse of its mean conductivity. It is 99.9 in the plane of a and b, and 97.3 along c.", "Carriers, in r²SCAN: a plasma energy of 3.22 eV, 1.32 states per eV per atom at the Fermi level, and a root mean square speed of 0.19 × 10⁶ m/s. The plasma energy is a root mean square over directions. It is 3.16 in the plane of a and b, and 3.33 along c.", "Scattering: λ = 0.98, and λ_tr = 0.98 with each collision counted by how much it turns the current. Half of λ_tr comes from phonons under 22.7 meV. The lifetime, by Drude's formula, is 4.77 fs.", "In μΩ cm, the resistivity is 1207 λ_tr over the square of the plasma energy in eV, times 0.93 for how fully 300 K excites the phonons, and times 0.93 for the rest: the current favours the states that scatter least, and the bands change within kT of the Fermi level. With only the temperature and the phonons' excitation changed, as in Ziman's formula, it rises by 0.383% per K at 300 K, and falls to 11.3 μΩ cm at 77 K, where that formula errs high. Half of the resistivity at 77 K comes from phonons under 19.6 meV.", "The mean free path, weighted by the current, is 1.58 nm. That is so short that a real crystal's resistivity would begin to saturate, below this value. A square wire 8 nm wide along c, the best of three directions at right angles, would have 108 μΩ cm, if its walls scatter every electron diffusely. Wires in other directions may differ: in our two tests on cubic metals, they gave up to 7% more in NiAl, and about twice as much in ReO₃.", "By Drude's formula, the resistivity is scaled from the plasma energy on the Fermi surface's mesh to the converged one. The mean free path isn't scaled, and its change with the mesh isn't given. With an eighth of the points on the mesh for the Fermi surface, the resistivity comes out within 1%, and the wire's differs by under 1%. The density of states on the mesh for the Fermi surface is 4% above the converged one, so λ is probably about as much too high. The figure that is given for the states at the Fermi level is the converged one, and not the mesh's. The phonons' own mesh wasn't refined. The phonons were calculated directly at none of the wavevectors that would double the primitive cell, so an instability there could be missed.", "The remaining notes are on the crystal's structure and ground state.", "Its volume ends 18% larger than in the measured structure from which it began, which is beyond the usual error.", "The crystal's relaxation began in space group I4/mmm with 13 atoms in the primitive cell, and didn't keep that symmetry.", "The magnetic order is undecided, since the runs disagree on how the lowest states rank.", "Against the structure on which the magnetic orders were first compared, the lowest one's relaxation strains the crystal by up to 1.9% and shifts atoms by up to 0.18 Å."]}, "run_times": {"this_property": ["Our DFT code, r²SCAN single point (13 atoms, 45 k-points): 12 s on 4 vCPUs (Intel Xeon).", "Our DFT code, r²SCAN relaxation, 3 runs (13 atoms): from 10 s (256 k-points, 5 steps) to 28 s (648 k-points, 4 steps) on 16 vCPUs, summing to 62 s.", "Our DFT code, r²SCAN DFPT electron–phonon coupling with its ground state, Boltzmann resistivity and Eliashberg equations (13 atoms, 6×6×6 k-mesh, 3×3×3 q-mesh, 18×18×18 fine k- and q-mesh): 47 min on 60 vCPUs (Intel Xeon).", "Together these used 47 vCPU-hours."]}}